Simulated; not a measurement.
{"formula": "Sc3SeS3", "space_group": "I4_132", "property": "relaxed structure and formation energy", "method": {"name": "r²SCAN", "program": "dft", "known_error": "On compounds other than oxides and halides in our tests, it missed measured formation enthalpies by 0.06 eV per atom and volumes by 1.6% on average. Its competing phases and elements may have used any of our builds. Put on one zero, their energies agreed within 0.13 meV per atom in nine of ten, but about one magnetic run in fifty ended in another state."}, "notes": ["A learned potential took the relaxation's first steps, and DFT finished it. No distortion of lower symmetry was looked for, except any that an order of spins or orbitals brings, so the crystal may be unstable against one.", "The hull is built from a list of measured and predicted phases of these elements, in the same method. Most of those were relaxed by a learned potential and then loosely by DFT, which in a few left the potential's cell as it was.", "In our tests the cohesive energies of 22 transition metals missed by 0.4 eV per atom on average, and a compound carries its elements' errors in proportion.", "The states at the Fermi level are averaged over about 0.1 eV.", "The formation energy is relative to hcp Sc (ferromagnetic in r²SCAN, unlike the real metal; the moments lower that metal by about 40 meV per Sc atom), trigonal Se and orthorhombic S₈.", "Our list of phases has no other structure of this formula, so none was compared."], "structure": {"cell": {"a": 10.58}, "sites": [["Sc", "24g", 0.125, 0.1358, 0.3858], ["Se", "8a", 0.125, 0.125, 0.125], ["S", "24h", 0.125, 0.3694, 0.8806]], "relaxed_in": "r²SCAN", "before_relaxation": {"source": "a calculated one from the Alexandria database", "space_group": "I4_132", "cell": {"a": 10.604}, "sites": [["Sc", "24g", 0.125, 0.136, 0.386], ["Se", "8a", 0.125, 0.125, 0.125], ["S", "24h", 0.125, 0.3698, 0.8802]]}}, "values": {"formation_energy_eV_per_atom": -2.109, "energy_above_hull_meV_per_atom": 48, "cohesive_energy_eV_per_atom": 5.46, "band_gap_eV": 0.0, "states_at_fermi_level_per_eV_per_atom": 0.38, "unenhanced_sommerfeld_coefficient_mJ_per_K2_per_mol_of_atoms": 0.9, "density_g_per_cm3": 3.48, "volume_Å3_per_atom": 21.15, "magnetic_order": "none", "dimensions_of_bonding": 3, "is_polar": false, "nearest_neighbours_Å": {"Sc–S": 2.54, "Sc–Se": 2.76}, "neighbours": {"Sc": "4 S (2 at 2.54 and 2 at 2.59 Å) and 2 Se at 2.76 Å [ScS₄Se₂ octahedron, angles 85 to 98°]", "Se": "6 Sc at 2.76 Å", "S": "4 Sc (2 at 2.54 and 2 at 2.59 Å)"}, "shortest_distances_of_other_pairs_Å": {"Sc–Sc": 3.58}, "lowest_mixture_of_other_formulas": [{"formula": "Sc3S4", "space_group": "C2/m", "share_of_atoms": 0.5, "formation_energy_eV_per_atom": -2.217, "structure_is_by_analogy": true}, {"formula": "Sc5S6", "space_group": "C2/m", "share_of_atoms": 0.262, "formation_energy_eV_per_atom": -2.213, "structure_is_from": "Alexandria"}, {"formula": "Sc2Se3", "space_group": "Fddd", "share_of_atoms": 0.238, "formation_energy_eV_per_atom": -1.97, "structure_is_from": "the Materials Project"}], "energy_above_that_mixture_meV_per_atom": 48}, "notes_on_the_results": {"notes": ["Through its 2 Se and 4 S, Sc shares edges with 9 Sc, and corners with 4 Sc (Sc–S/Se–Sc 173 to 177°).", "No lower state came from starting with parallel spins.", "Its Fermi level lies about 1.0 eV above a gap of about 1.3 eV, with 4 electrons between them for every 28 atoms."]}, "run_times": {"relaxation_and_ground_state": ["The learned potential PET-MAD, first guess at the structure, which DFT may not use (28 atoms): 13 s on 4 vCPUs (Intel Xeon).", "r²SCAN single point, 2 runs (28 atoms): 18 s (4×4×4 k-mesh, light settings) and 27 s (3×3×3 k-mesh, spin-polarised) on 4 vCPUs (AMD EPYC).", "r²SCAN single point, 3 runs (28 atoms): from 11 s (4×4×4 k-mesh, spin-polarised, light settings) to 18 s (6×6×6 k-mesh) on 16 vCPUs (AMD EPYC), summing to 42 s.", "r²SCAN relaxation (28 atoms, 4×4×4 k-mesh, 5 steps): 14 s on 16 vCPUs (AMD EPYC).", "r²SCAN single point with band energies (28 atoms, 5×5×5 k-mesh, bands at 32 k-points): 21 s on 16 vCPUs (AMD EPYC).", "Together these used 24 vCPU-minutes."]}}